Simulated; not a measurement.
{"formula": "BaPaUO6", "space_group": "P-31c", "property": "band gap", "method": {"name": "HSE06, without phonons or spin–orbit coupling", "program": "dft", "known_error": "We have no test on such magnets, and in our tests on four magnetic dioxides of actinides HSE06 missed the measured gap by 0.3 eV on average."}, "notes": ["Spin–orbit coupling, which is left out, splits a partly filled f shell, and may change this gap markedly.", "The remaining notes are on the crystal's structure and ground state.", "Few compounds of Pa have been made, so a missing competing phase is likelier than usual.", "A partly filled 5f shell has several states in r²SCAN, and a calculation can end in one that is up to 0.1 eV per atom above the lowest, with another gap and another ranking of the magnetic orders.", "The ground state's moments on uranium are the spins alone, without the orbital moments that spin–orbit coupling brings. The real moments on uranium, and their order, may be quite different, or they may vanish.", "r²SCAN puts the filled 5f levels of uranium too high and the empty ones too low, so the real gap may be much wider than r²SCAN's, as it was by 1.5 to 2 eV in our tests of three dioxides.", "r²SCAN can choose the wrong magnetic order, or give one to a crystal that really has none."], "caution": "The crystal's structure or ground state is in some doubt; see the notes after the results.", "structure": {"cell": {"a": 5.999, "c": 10.642}, "sites": [["Ba", "2b", 0, 0, 0], ["Pa", "2c", "1/3", "2/3", 0.25], ["U", "2d", "2/3", "1/3", 0.25], ["O", "12i", 0.0033, 0.3778, 0.6484]], "relaxed_in": "r²SCAN", "starting_structure": "a calculated one from the Alexandria database"}, "values": {"band_gap_eV": 3.58, "gap_type": "direct", "valence_top_at": "Γ", "conduction_bottom_at": "Γ", "least_direct_gap_eV": 3.58, "band_gap_with_spin_orbit_eV": null}, "ground_state": {"method": "r²SCAN", "program": "dft", "energy_above_hull_meV_per_atom": 69, "band_gap_eV": 1.5, "band_gap_with_spin_orbit_eV": 1.29, "magnetic_order": "ferromagnetic", "kind_of_order_is_decided_in_this_method": false}, "notes_on_the_results": {"notes": ["Both edges belong to the majority spin.", "HSE06 with spin–orbit coupling isn't set up here for magnets. The change that the coupling makes in r²SCAN would leave a gap of 3.37 eV, but what it does to this partly filled shell there needn't hold in HSE06.", "The remaining notes are on the crystal's structure and ground state.", "The magnetic order is undecided, since the lowest states are too close to rank with confidence."]}, "run_times": {"this_property": ["HSE06 single point with band energies, 2 runs (18 atoms, 32 k-points, bands at 1 k-point, spin-polarised): 2.5 to 2.9 min each on 16 vCPUs (Intel Xeon).", "PBEsol+U single point, 2 runs (18 atoms, 12 k-points, spin-polarised): 25 s each on 4 vCPUs (Intel Xeon).", "PBEsol+U search for the lowest filling of the orbitals (18 atoms, 12 k-points, spin-polarised, light settings): 67 s on 4 vCPUs (Intel Xeon).", "Together these used 94 vCPU-minutes."]}}